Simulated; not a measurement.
{"formula": "Ba7Sn(BO3)6", "space_group": "R-3", "property": "elastic stiffness", "method": {"name": "r²SCAN, from the stresses under strains of about 1% with the atoms relaxed, at 0 K", "program": "dft", "known_error": "In our tests of r²SCAN on semiconductors and insulators without moments, the bulk modulus was typically 6% from the measured one (167 crystals), and the shear modulus 4%, mostly too high (57)."}, "notes": ["The constants are the independent ones, in Voigt's notation, with x along a and y in the plane of a and b.", "The first three moduli are a polycrystal's, as Hill's means of Reuss's and Voigt's bounds, and they give the sound speeds and the Debye temperature. The hydrostatic bulk modulus is a single crystal's, in the limit of zero pressure. The minimum conductivity is Cahill's estimate of what vibrations alone would carry in the same solid fully disordered, at high temperature, and isn't the crystal's.", "An elastically stable crystal can still have unstable vibrations.", "The values leave out spin–orbit coupling.", "The remaining notes are on the crystal's structure and ground state.", "The gap in r²SCAN is typically 20 to 30% too narrow, by our tests."], "structure": {"cell": {"a": 13.11, "c": 9.603}, "sites": [["Ba", "3a", 0, 0, 0], ["Ba", "18f", 0.0357, 0.4665, 0.3037], ["Sn", "3b", 0, 0, 0.5], ["B", "18f", 0.0571, 0.1913, 0.2518], ["O", "18f", 0.0067, 0.2537, 0.2021], ["O", "18f", 0.0315, 0.1494, 0.3907], ["O", "18f", 0.0383, 0.866, 0.1755]], "relaxed_in": "r²SCAN", "starting_structure": "a measured one from the Crystallography Open Database"}, "values": {"bulk_modulus_GPa": 68.5, "shear_modulus_GPa": 30.7, "young_modulus_GPa": 80.2, "poisson_ratio": 0.3, "elastically_stable": true, "elastic_constants_GPa": {"C11": 97.7, "C12": 36.6, "C13": 57.1, "C33": 141, "C44": 31.6, "C14": -2.7, "C15": 2.9}, "density_g_per_cm3": 4.99, "hydrostatic_bulk_modulus_GPa": 66.1, "bulk_modulus_bounds_GPa": [66.1, 70.9], "shear_modulus_bounds_GPa": [30.3, 31.1], "universal_anisotropy_index": 0.21, "bulk_over_shear_modulus": 2.23, "young_moduli_along_x_y_z_GPa": [71.5, 71.5, 92.8], "linear_compressibilities_along_x_y_z_per_TPa": [6.76, 6.76, 1.61], "longitudinal_sound_speed_km_per_s": 4.68, "transverse_sound_speed_km_per_s": 2.48, "mean_sound_speed_km_per_s": 2.77, "debye_temperature_K": 336, "minimum_lattice_thermal_conductivity_W_per_m_K": 0.89}, "ground_state": {"method": "r²SCAN", "program": "dft", "energy_above_hull_meV_per_atom": 0, "magnetic_order": "none"}, "run_times": {"this_property": ["r²SCAN relaxation in a fixed cell for the elastic constants, 5 runs (32 atoms, 54 k-points): from 13 s (3 steps) to 95 s (5 steps) on 16 vCPUs, summing to 3.9 min."]}}